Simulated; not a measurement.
{"formula": "Hf3RuAl3Ge2", "space_group": "P-62m", "property": "magnetic moments under pressure", "method": {"name": "r²SCAN, from cells of slightly less and more volume with the shape and atoms relaxed, at 0 K", "program": "dft", "known_error": "In our tests of r²SCAN on three strongly magnetic metals, the net moment's fall with pressure was within 12% of the measured one in two of them, but three times too small in YFe₂, and in 29 crystals whose d ln m/d ln V was 1 or more, another meta-GGA found no magnetic order in half, and typically differed by a factor of two in the rest."}, "notes": ["The values leave out spin–orbit coupling."], "caution": "The crystal's structure or ground state is in some doubt; see the notes after the results.", "structure": {"cell": {"a": 6.604, "c": 4.032}, "sites": [["Hf", "3f", 0.4171, 0, 0], ["Ru", "1a", 0, 0, 0], ["Al", "3g", 0.7645, 0, 0.5], ["Ge", "2d", "1/3", "2/3", 0.5]], "relaxed_in": "r²SCAN", "starting_structure": "a calculated one from the Alexandria database"}, "values": {"log_moment_slope_with_log_volume": null, "hydrostatic_bulk_modulus_GPa": 143}, "ground_state": {"method": "r²SCAN", "program": "dft", "energy_above_hull_meV_per_atom": 74, "magnetic_order": "ferromagnetic", "kind_of_order_is_decided_in_this_method": false}, "notes_on_the_results": {"notes": ["With 2% less and more volume (steps of 0.02 in ln V), and the shape and atoms relaxed, in the same magnetic order, the pressure changes by +2.98 and −2.74 GPa, which is a bulk modulus of 143 GPa. Each 1% of volume changes a by 0.36% and c by 0.27%.", "The moments are too weak for a slope, at 0.042 μB per atom. From the squeezed cell to the stretched one, the integral of the spin density's size is 0.039, 0.042 and 0.042 μB per atom.", "The remaining notes are on the crystal's structure and ground state.", "The magnetic order is undecided, since the lowest states are too close to rank with confidence. DFT often gives a metal weak moments that the real one lacks, so this one's may not be real."]}, "run_times": {"this_property": ["r²SCAN relaxation in a fixed cell, 5 runs (9 atoms, 768 k-points, spin-polarised): from 21 s (1 step) to 96 s (4 steps) on 16 vCPUs, summing to 4.8 min."]}}